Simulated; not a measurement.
{"formula": "BaCe(PO4)2", "space_group": "C2", "property": "relaxed structure and formation energy", "method": {"name": "r²SCAN", "program": "dft", "known_error": "On oxides and halides in our tests, it missed measured formation enthalpies by 0.07 eV per atom and volumes by 1% on average. Its competing phases and elements may have used any of our builds. Put on one zero, their energies agreed within 0.13 meV per atom in nine of ten, but about one magnetic run in fifty ended in another state."}, "notes": ["The hull is built from a list of measured and predicted phases of these elements, in the same method. Most of those were relaxed by a learned potential and then loosely by DFT, which in a few left the potential's cell as it was.", "A label such as O1 counts that element's sites, in the structure's order.", "The formation energy is relative to bcc Ba, fcc Ce, black P (measured enthalpies usually start from red P or else from white P, which lies higher) and O₂ molecules.", "The gap in r²SCAN is typically 20 to 30% too narrow, by our tests."], "values": {"formation_energy_eV_per_atom": -3.053, "energy_above_hull_meV_per_atom": 23, "cohesive_energy_eV_per_atom": 6.01, "band_gap_eV": 1.66, "gap_is_direct": false, "least_direct_gap_eV": 1.68, "density_g_per_cm3": 4.55, "volume_Å3_per_atom": 14.22, "magnetic_order": "none", "dimensions_of_bonding": 3, "is_polar": true, "nearest_neighbours_Å": {"P–O": 1.51, "Ce–O": 2.28, "Ba–O": 2.73}, "neighbours": {"Ba": "10 O at 2.73 to 3.24 Å", "Ce": "8 O at 2.28 to 2.63 Å", "P": "4 O (1 at 1.51, 1 at 1.54 and 2 at 1.55 Å)", "O1 and O2": "1 P at 1.54 to 1.55 Å, 1 Ce at 2.28 to 2.30 Å and 1 Ba at 2.82 to 2.90 Å", "O3": "1 P at 1.51 Å and 3 Ba (1 at 2.73, 1 at 2.85 and 1 at 3.24 Å)", "O4": "1 P at 1.55 Å and 2 Ce at 2.38 and 2.63 Å"}, "shortest_distances_of_other_pairs_Å": {"Ba–P": 3.46}, "lowest_mixture_of_other_formulas": [{"formula": "Ce2O(PO4)2", "space_group": "Cmce", "share_of_atoms": 0.542, "formation_energy_eV_per_atom": -3.044, "structure_is_by_analogy": true}, {"formula": "Ba2P2O7", "space_group": "Pnma", "share_of_atoms": 0.458, "formation_energy_eV_per_atom": -3.018, "structure_is_from": "the Materials Project"}], "energy_above_that_mixture_meV_per_atom": -21}, "structure": {"cell": {"a": 7.848, "b": 5.114, "c": 8.514, "beta": 92.97}, "sites": [["Ba", "2a", 0, 0, 0], ["Ce", "2b", 0, 0.0455, 0.5], ["P", "4c", 0.1091, 0.4838, 0.2708], ["O", "4c", 0.0496, 0.304, 0.7181], ["O", "4c", 0.0596, 0.7714, 0.299], ["O", "4c", 0.1801, 0.4546, 0.1098], ["O", "4c", 0.2272, 0.3864, 0.4109]], "relaxed_in": "r²SCAN", "before_relaxation": {"source": "a calculated one from the Alexandria database", "space_group": "C2", "cell": {"a": 8.069, "b": 5.211, "c": 8.555, "beta": 92.53}, "sites": [["Ba", "2a", 0, 0, 0], ["Ce", "2b", 0, 0.0292, 0.5], ["P", "4c", 0.117, 0.477, 0.2718], ["O", "4c", 0.0364, 0.2947, 0.7128], ["O", "4c", 0.064, 0.7607, 0.298], ["O", "4c", 0.184, 0.446, 0.1086], ["O", "4c", 0.237, 0.3885, 0.4099]]}}, "notes_on_the_results": {"notes": ["DFT reaches this structure both by itself and after a learned potential has taken the relaxation's first steps. No distortion of lower symmetry was looked for, except any that an order of spins or orbitals brings, so the crystal may be unstable against one.", "Through its 10 O, Ba shares edges with 6 Ba, 2 Ce and 4 P, and corners with 2 P. Through its 8 O, Ce shares edges with 2 Ba and 2 P, and corners with 4 Ce and 4 P. Through its 4 O, P shares edges with 2 Ba and 1 Ce, and corners with 1 Ba and 2 Ce.", "The crystal lies 23 meV per atom above another structure of this formula, one built by analogy with a form of BaThP₂O₈, in space group C2/c. That structure has a formation energy of −3.076 eV per atom and 13.2 Å³ per atom, and is listed with 24 atoms in its primitive cell. On its own mesh of k-points, that structure's gap is 1.7 eV in r²SCAN.", "No moments survive from a start with parallel spins.", "The band gap is indirect, from the zone-boundary point k = (1, 0, 0) to Γ. The least direct gap lies at the zone-boundary point k = (1, 0, 0). Here k is in the reciprocal axes of the conventional cell."]}, "run_times": {"relaxation_and_ground_state": ["The learned potential PET-MAD, first guess at the structure, which DFT may not use (12 atoms): 17 s on 4 vCPUs (Intel Xeon).", "r²SCAN single point, 3 runs (12 atoms): from 29 s (50 k-points, spin-polarised) to 37 s (256 k-points) on 4 vCPUs (Intel Xeon), summing to 98 s.", "r²SCAN relaxation, 2 runs (12 atoms, 6 steps): 17 s (32 k-points) and 22 s (64 k-points) on 4 vCPUs (Intel Xeon).", "r²SCAN single point with band energies (12 atoms, 64 k-points, bands at 122 k-points): 13 s on 16 vCPUs (Intel Xeon).", "r²SCAN single point with band energies, 2 runs (12 atoms, 64 k-points): 16 s (bands at 11 k-points) and 22 s (bands at 36 k-points) on 4 vCPUs (Intel Xeon).", "Together these used 16 vCPU-minutes."]}}